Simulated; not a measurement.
{"formula": "Ba3SrIr2O9", "space_group": "P-3m1", "property": "relaxed structure and formation energy", "method": {"name": "r²SCAN", "program": "our DFT code", "known_error": "On oxides and halides in our tests, it missed measured formation enthalpies by 0.07 eV per atom and volumes by 1% on average. Its competing phases and elements may have used any of our builds. Put on one zero, their energies agreed within 0.13 meV per atom in nine of ten, but about one magnetic run in fifty ended in another state."}, "notes": ["A learned potential took the relaxation's first steps, and DFT finished it. No distortion of lower symmetry was looked for, except any that an order of spins or orbitals brings, so the crystal may be unstable against one.", "The values with spin–orbit coupling rest on a further run, with no atom moved and the spins started along c. All the others leave it out. In our tests on six compounds, our DFT code and VASP differed by 0.01 eV per atom on average in the coupling's effect on the formation energy.", "The hull is built from a list of measured and predicted phases of these elements, in the same method. Most of those were relaxed by a learned potential and then loosely by DFT, which in a few left the potential's cell as it was.", "In our tests the cohesive energies of 22 transition metals missed by 0.4 eV per atom on average, and a compound carries its elements' errors in proportion.", "The states at the Fermi level are averaged over about 0.1 eV.", "A label such as Ba1 counts that element's sites, in the structure's order.", "The formation energy is relative to bcc Ba, fcc Sr (ferromagnetic in r²SCAN, unlike the real metal; the moments lower that metal by about 8 meV per Sr atom), fcc Ir and O₂ molecules.", "Without a U, r²SCAN can turn an insulating oxide or halide with moments into a metal.", "The magnetic orders were compared without spin–orbit coupling, which is strong on Ir, and can change which is lowest.", "r²SCAN can give a metal moments that are too large, or that the real one lacks, and can choose the wrong order."], "caution": "Some of these results are doubtful; see the notes after them.", "values": {"formation_energy_eV_per_atom": -2.141, "energy_above_hull_meV_per_atom": 9, "cohesive_energy_eV_per_atom": 5.32, "band_gap_eV": 0.0, "states_at_fermi_level_per_eV_per_atom": 0.16, "unenhanced_sommerfeld_coefficient_mJ_per_K2_per_mol_of_atoms": 0.38, "density_g_per_cm3": 7.73, "volume_Å3_per_atom": 14.72, "magnetic_order": "ferromagnetic", "kind_of_order_is_decided_in_this_method": false, "net_moment_μB_per_formula_unit": 4.0, "formation_energy_with_spin_orbit_eV_per_atom": -2.155, "band_gap_with_spin_orbit_eV": 0.0, "states_at_fermi_level_with_spin_orbit_per_eV_per_atom": 0.2, "dimensions_of_bonding": 3, "is_polar": false, "nearest_neighbours_Å": {"Ir–O": 1.91, "Sr–O": 2.35, "Ba–O": 2.9}, "neighbours": {"Ba1": "12 O (6 at 2.90 and 6 at 2.94 Å) [BaO₁₂ cuboctahedron]", "Ba2": "12 O (3 at 2.92, 6 at 2.95 and 3 at 3.15 Å) [BaO₁₂ cuboctahedron]", "Sr": "6 O at 2.35 Å [SrO₆ octahedron, angles 86 to 94°]", "Ir": "6 O (3 at 1.91 and 3 at 2.04 Å) [IrO₆ octahedron]", "O1": "2 Ir at 2.04 Å (180° apart) and 4 Ba (2 at 2.92 and 2 at 2.94 Å)", "O2": "1 Ir at 1.91 Å, 1 Sr at 2.35 Å and 4 Ba (1 at 2.90, 2 at 2.95 and 1 at 3.15 Å)"}, "shortest_distances_of_other_pairs_Å": {"Ba–Ir": 3.5, "Ba–Sr": 3.64}, "lowest_mixture_of_other_formulas": [{"formula": "Ba2SrIrO6", "space_group": "C2/m", "share_of_atoms": 0.667, "formation_energy_eV_per_atom": -2.312, "structure_is_from": "our own calculations"}, {"formula": "BaIrO3", "space_group": "Pnma", "share_of_atoms": 0.333, "formation_energy_eV_per_atom": -1.826, "structure_is_from": "our own calculations"}], "energy_above_that_mixture_meV_per_atom": 9}, "structure": {"cell": {"a": 5.889, "c": 7.355}, "sites": [["Ba", "1a", 0, 0, 0], ["Ba", "2d", "1/3", "2/3", 0.3233], ["Sr", "1b", 0, 0, 0.5], ["Ir", "2d", "1/3", "2/3", 0.8472], ["O", "3e", 0.5, 0, 0], ["O", "6i", 0.1813, 0.8187, 0.6962]], "relaxed_in": "r²SCAN", "before_relaxation": {"source": "a calculated one from the Alexandria database", "space_group": "P-3m1", "cell": {"a": 5.957, "c": 7.452}, "sites": [["Ba", "1a", 0, 0, 0], ["Ba", "2d", "1/3", "2/3", 0.3206], ["Sr", "1b", 0, 0, 0.5], ["Ir", "2d", "1/3", "2/3", 0.8466], ["O", "3e", 0.5, 0, 0], ["O", "6i", 0.1808, 0.8192, 0.6959]]}}, "notes_on_the_results": {"notes": ["Through its 12 O, Ba1 shares faces with 6 Ba, 2 Sr and 6 Ir, and corners with 12 Ba. Through its 12 O, Ba2 shares faces with 6 Ba, 3 Sr and 5 Ir, and corners with 12 Ba. Through its 6 O, Sr shares faces with 8 Ba, and corners with 6 Ir. Through its 6 O, Ir shares faces with 8 Ba, and corners with 3 Sr and 3 Ir (Ir–O–Ir 180°).", "The BaIrO₃ in the mixture lies 11 meV per atom below a measured form, which is in space group C2/m (COD 4124001).", "Another structure of this formula, one from the Materials Project in space group C2/c, lies 5 meV per atom above the crystal, which counts as a tie, and its volume is about 5% larger.", "The magnetic order is undecided, since the lowest states are too close to rank with confidence.", "The Ir ions lie on a symmetry axis and, by a rough count from the net moment, may have their d level partly filled, and no run started from a Jahn–Teller distortion that alternates from ion to ion. So r²SCAN could have missed a gap that needs such a distortion, or an order of the orbitals or charges.", "By the formula's charges, its Ir has four 5d electrons, and in an octahedron spin–orbit coupling usually leaves such an ion with no moment (J = 0). So the real crystal may well have no moments on Ir, and no order of them. In our tests K₂OsBr₆ and Ba₂YIrO₆ kept their moments even with the coupling, though both are really non-magnetic (Warzanowski et al., doi:10.1103/PhysRevB.108.125120, 2023; and Hammerath et al., arXiv:1707.06027, 2017)."]}, "run_times": {"relaxation_and_ground_state": ["The learned potential PET-MAD, first guess at the structure, which DFT may not use (15 atoms): 16 s on 4 vCPUs (Intel Xeon).", "Our DFT code, r²SCAN single point, 6 runs (15 atoms): from 11 s to 32 s (both of those: 100 k-points, spin-polarised, light settings) on 4 vCPUs (AMD EPYC), summing to 2.2 min.", "Our DFT code, r²SCAN single point, 11 runs (spin-polarised): from 8 s (30 atoms, 50 k-points, light settings) to 56 s (60 atoms, 144 k-points) on 16 vCPUs (AMD EPYC), summing to 3.2 min.", "Our DFT code, r²SCAN relaxation, 2 runs (spin-polarised): 15 s (15 atoms, 240 k-points, 6 steps) and 80 s (60 atoms, 54 k-points, 5 steps) on 16 vCPUs (AMD EPYC).", "Our DFT code, r²SCAN single point with band energies, 2 runs (15 atoms, 576 k-points, spin-polarised): 18 s (bands at 7 k-points) and 30 s (bands at 117 k-points) on 16 vCPUs (AMD EPYC).", "Our DFT code, r²SCAN single point with density of states (15 atoms, 100 k-points, 800-point k-mesh for the density of states, spin-polarised): 14 s on 16 vCPUs (AMD EPYC).", "Our DFT code, r²SCAN+SOC single point with density of states (15 atoms, 100 k-points, 800-point k-mesh for the density of states): 32 s on 16 vCPUs (AMD EPYC).", "Together these used 1.9 vCPU-hours."]}}